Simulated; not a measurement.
{"step": "WOF* → WF* + O*", "covered_by": "F*, 12 in the cell, or 9.6 a nm²", "face": "tetragonal WSi₂(112)", "about": "Part of a network of reactions for the thermal atomic layer deposition of WSi2 on itself. The slab was cut from the crystal at rev-vdW-DF2's lattice (a = 3.226, c = 7.858 Å), and is 8.4 Å thick, with its lowest 57% of atoms held and Si outermost. In rev-vdW-DF2 it had the lowest surface energy of 19 endings of 9 low-index faces that aren't polar, each in its smallest cell, at chemical potentials midway between those of the film's equilibria with its two neighbouring solids. In rev-vdW-DF2's tests of this slab with Cl, CO and an adatom, a finer k-mesh than the energies' moved an energy of adsorption by up to 0.005 eV (0.3%), a wider cell (where the site was the same) by 0.04 eV (2.4%), and more held layers by 0.09 eV (5.5%), where the percentages are of those energies' mean size. Its outer atoms shift off their symmetric places, in patterns that lie within 0.02 eV a cell of one another. The film is taken to be this form of the crystal, though it may grow in another, or be amorphous.", "method": "Plane-wave PAW DFT in our DFT code. rev-vdW-DF2 made the structures and vibrations, from starts that learned potentials proposed, and r²SCAN+rVV10, optB88-vdW and RPBE are single points on those structures. optB88-vdW is close kin to rev-vdW-DF2, so their agreement shows little. RPBE has no dispersion, so it binds large fragments too weakly, to the slab and to each other. A star marks what is adsorbed. Energies are electronic, with no zero-point energy unless they say so. PET-MAD ran with D3 dispersion. The slab is W24Si60, with its lowest 48 atoms held, in a cell of 1.24 nm² by 25 Å, with a dipole correction. Its k-mesh is 2×2 shifted for structures and 3×3 for energies, which are extrapolated from a Gaussian smearing of 0.2 eV. Each energy had a search for lower electronic states. rev-vdW-DF2's also tested for a magnet, and the other methods have spin only where it found one. In a bond or a structure the slab's atoms are marked (s) and the layer's (l), and z is from the slab's highest atom under the layer alone. Atoms count as bonded within 1.22 times the sum of their covalent radii plus 0.1 Å, and hollows of different stacking aren't told apart. Wavenumbers are with the slab held still, so by the reduced mass the stretch of a bond to one of its atoms is too low, by up to about half where that atom is much the lighter. The layer is held still too, so the stretch of a heavy atom's bond to one of its light atoms can be several times too low. The layer's copies are spectators, and whatever the equation names is added to them. Every structure has that same count, which stay whole on the slab but are arranged anew, and its energy is taken against the layer alone, as its own search arranged it, which needn't be the lowest way. What is added can squeeze the spectators into the rest of a small cell, which can cost more than on a wide face at this coverage. Only a metal atom that is added, bare or in a complex, may bond to spectators, and not if one of its ligands is their like. Any other bond to one counts as another species, and so as another step. Whether such a layer would form, or last at a process's temperature, isn't tested here. Each reactant and product is at its lowest found, in a cell of its own with the whole layer.", "the_layer_alone_in_rev-vdW-DF2": {"copies_by_their_bonds": {"F to 1 Si": 9, "F to 1 Si and 1 W": 3}, "it_rebuilds_the_face": "It moves atoms of the slab by up to about 1.4 Å."}, "search": "The learned potential PET-MAD began 18 scans and 40 guesses with the bonds half made, tried tops in 80 further arrangements of the spectators, and refined the lowest. DFT tried 2 of its lowest paths, and a lower one may exist. Moves between sites, of the spectators too, are taken to be faster than the step.", "known_errors": ["Against 15 barriers of small molecules on Ru, Rh, Ir and NiAl, derived from measurements (three are those of functionals that match molecular beams, one of them RPBE), the mean absolute error was 0.41 eV (46% of the mean size) in rev-vdW-DF2, 0.50 (55%) in r²SCAN+rVV10, 0.35 (39%) in optB88-vdW and 0.16 (18%) in RPBE. On average rev-vdW-DF2 put the 7 from the gas 0.56 eV (77%) too low, the 5 splittings on the surface 0.29 eV (31%) too low and the 3 recombinations 0.28 eV (22%) too high. In rev-vdW-DF2, 29 differences between them of over 0.2 eV (0.87 on average) were 58% off, and 86% had the right sign. So rev-vdW-DF2 missed our pass mark (0.2 eV and 25%, with differences under 50% off and 85% right in sign). RPBE met it. Trends between faces are barely tested. No measured case had a halogen, a precursor or a large ligand, or was on Mo or a silicide.", "In all 26 whole reactions that were checked against tabulated enthalpies (of metal halides, carbonyls and RuO₄), all four methods put the way from the gaseous precursor to the film too far uphill, by a mean 1.6 to 1.9 eV a molecule (47% to 57% of the mean size). Their spread doesn't show this error, and how it's shared among the steps is unknown.", "That check is of clean faces. Among spectators only two values were checked, water's binding among O on Ru and CO's barrier to burning among O on Rh (with 0.44 of a layer, against the measured 0.5), and the mean absolute error was 0.18 eV (20% of the mean size) in rev-vdW-DF2, 0.33 (37%) in r²SCAN+rVV10, 0.18 (21%) in optB88-vdW and 0.27 (30%) in RPBE. These are too few for a pass.", "A lower arrangement may exist. A fragment that is no step's reactant has seldom had such a start.", "Of 161 random states and tops on covered faces, a search twice as long from another seed found one lower by over 0.1 eV for 29 (18%), by 1.12 eV at most, and only a higher one for 25. It found one for 1 of the 2 that had none.", "In 14 random cases with no spin in the narrower cells, VASP's r²SCAN+rVV10 gave the saddles' heights over their two ends within 0.008 eV of this program's on average (1.0% of their mean size), and 0.04 eV at worst."], "outcome": "The top is a saddle that was converged on DFT's forces, with a negative curvature along its mode. DFT relaxations from its two sides gave the structures before and after it. Those could stop at 0.05 eV/Å, so either may be a shelf and no true minimum.", "top_above_the_reactants_eV": {"covered": {"rev-vdW-DF2": 1.69, "r²SCAN+rVV10": 1.65, "optB88-vdW": 1.65, "RPBE": 1.51, "range": "0.18 eV, 11% of their mean size (0.04 eV without RPBE)"}, "clean": {"rev-vdW-DF2": 1.26, "r²SCAN+rVV10": 1.4, "optB88-vdW": 1.22, "RPBE": 1.12}}, "top_above_the_products_eV": {"covered": {"rev-vdW-DF2": 1.5, "r²SCAN+rVV10": 1.79, "optB88-vdW": 1.42, "RPBE": 1.38, "range": "0.41 eV, 27% of their mean size (0.37 eV without RPBE)"}, "clean": {"rev-vdW-DF2": 1.2, "r²SCAN+rVV10": 1.38, "optB88-vdW": 1.17, "RPBE": 1.02}}, "reaction_energy_eV": {"covered": {"rev-vdW-DF2": 0.19, "r²SCAN+rVV10": -0.14, "optB88-vdW": 0.23, "RPBE": 0.13, "range": "0.37 eV, 214% of their mean size (0.37 eV without RPBE)", "signs": "differ"}, "clean": {"rev-vdW-DF2": 0.06, "r²SCAN+rVV10": 0.02, "optB88-vdW": 0.05, "RPBE": 0.1}}, "rise_of_the_top_from_the_clean_face_eV": {"rev-vdW-DF2": 0.9, "r²SCAN+rVV10": 0.9, "optB88-vdW": 0.82, "RPBE": 1.28, "range": "0.46 eV, 47% of their mean size (0.08 eV without RPBE)", "signs": "agree"}, "rates": {"about": "By transition-state theory, at kT/h over the highest in free energy of the top and the two sides, with no tunnelling, diffusion or count of equivalent paths. Where two fragments meet, a constant is per site, and is to be multiplied by both coverages. The adsorbate's atoms vibrate harmonically on a rigid slab, with imaginary modes and those under 50 cm⁻¹ raised to that, which understates the entropy of what is loosely bound. They leave out the layer's own vibrations and the entropy of its arrangements.", "°C": [200, 300, 400], "forward": {"rev-vdW-DF2_zero_point_change_to_the_top_eV": -0.03, "rev-vdW-DF2_prefactor_over_the_top_at_300_°C_per_s": "1.2e+13", "log10_rate_constant_per_s": {"rev-vdW-DF2": [-4.6, -1.5, 0.7], "r²SCAN+rVV10": [-4.2, -1.2, 1.0], "optB88-vdW": [-4.2, -1.2, 1.0], "RPBE": [-2.7, 0.1, 2.1], "range": [1.9, 1.6, 1.4], "range_without_RPBE": [0.4, 0.3, 0.3]}}, "backward": {"rev-vdW-DF2_zero_point_change_to_the_top_eV": -0.03, "rev-vdW-DF2_prefactor_over_the_top_at_300_°C_per_s": "9.7e+12", "log10_rate_constant_per_s": {"rev-vdW-DF2": [-2.7, 0.1, 2.0], "r²SCAN+rVV10": [-5.8, -2.5, -0.1], "optB88-vdW": [-1.8, 0.8, 2.6], "RPBE": [-1.4, 1.2, 3.0], "range": [4.4, 3.7, 3.1], "range_without_RPBE": [4.0, 3.3, 2.7]}}}, "in_rev-vdW-DF2": {"apart": {"WOF*": "W to 5 Si and 2 W; O to 1 Si and 1 W", "WF*": "W to 5 Si and 2 W", "O*": "O to 2 Si"}, "along_the_path": {"before": {"eV_against_the_top_on_the_structures_mesh": -1.01, "parting_W1–O3_Å": 1.89, "bonded": "W to 5 Si and 1 W; O to 1 Si"}, "top": {"eV_against_the_top_on_the_structures_mesh": 0.0, "parting_W1–O3_Å": 3.15, "bonded": "W to 5 Si and 2 W; O to 1 Si and 1 W"}, "after": {"eV_against_the_top_on_the_structures_mesh": -1.31, "parting_W1–O3_Å": 3.83, "bonded": "W to 5 Si and 2 W; O to 2 Si and 1 W"}}, "at_the_top": {"bonds_to_the_slab_Å": {"W1–Si(s)": [2.52, 2.53, 2.57, 2.67, 2.95], "W1–W(s)": [2.76, 3.2], "O3–Si(s)": [1.65], "O3–W(s)": [2.11]}, "own_bonds_Å": {"W1–F2": 1.86}, "bader_charge_e": -1.16, "bader_charges_e": {"W1": 0.78, "F2": -0.58, "O3": -1.36}, "work_function_eV": {"the_layer_alone": 6.41, "with_it": 6.56}, "wavenumbers_cm-1": "58i 76 101 123 143 158 391 643 653", "to_the_nearest_spectators_Å": ["O3–F(l) 2.69", "W1–F(l) 3.10", "O3–F(l) 3.36"], "structure_Å": "W1 0.00 0.00 -0.41; F2 0.25 -0.45 1.38; O3 -0.07 -3.15 -0.34; Si(s) -0.32 0.11 -2.91; W(s) -1.02 2.52 -2.11; W(s) 2.07 -0.64 -2.11; Si(s) -1.85 -1.44 -1.48; Si(s) 1.32 1.83 -1.55; Si(s) -2.49 0.89 -0.78; Si(s) 1.46 -2.56 -0.51; W(s) -0.99 -3.78 -2.13; F(l) 2.28 -2.65 0.86; F(l) 0.77 2.62 1.04; F(l) -2.44 -5.42 0.37"}}, "doubts": ["Some of these results are doubtful; see the notes after them."], "notes_on_the_results": {"doubts": ["WOF*, with the layer, moves an atom of the slab by about 1.38 Å, so it doesn't simply lie on the face as that was cut.", "WF*, with the layer, moves an atom of the slab by about 1.39 Å, so it doesn't simply lie on the face as that was cut.", "O*, with the layer, moves an atom of the slab by about 1.45 Å, so it doesn't simply lie on the face as that was cut.", "O* on the clean face moves distant atoms of the slab by up to 0.49 Å, so its energy may include a change of the face itself.", "The top, with the layer, moves an atom of the slab by about 1.99 Å, so it doesn't simply lie on the face as that was cut."]}, "run_times": ["a search for a fragment's layers with the learned potential PET-MAD (113 atoms): 4,293 s on 16 vCPUs (AMD EPYC).", "anneals by molecular dynamics, and relaxations with a learned potential, and not DFT (96 atoms): 97 s on one shared H100.", "relaxations with a learned potential, and not DFT (96 atoms): 3 s on one shared H100.", "rev-vdW-DF2 relaxation of a slab in our DFT code, 5 runs (96 atoms): 52 to 88 s each on 16 vCPUs (AMD EPYC).", "rev-vdW-DF2 single point on a slab in our DFT code, with a search for lower electronic states, 3 runs (96 to 99 atoms): 30 to 286 s each on 16 vCPUs (AMD EPYC, Intel Xeon).", "a search for a fragment's poses with the learned potential PET-MAD (87 atoms): 428 s on 16 vCPUs (AMD EPYC).", "a search for a step's saddles with the learned potential PET-MAD, 2 runs (87 to 99 atoms): 1,084 to 1,323 s each on 16 vCPUs (AMD EPYC).", "a search for a fragment's poses among spectators with the learned potential PET-MAD (99 atoms): 1,344 s on 16 vCPUs (Intel Xeon).", "rev-vdW-DF2 search for a saddle and its ends in our DFT code, with the learned potential PET-MAD choosing the steps (99 atoms): 838 s on 16 vCPUs (AMD EPYC).", "r²SCAN+rVV10 single point on a slab in our DFT code, with a search for lower electronic states, 2 runs (96 to 99 atoms): 118 to 146 s each on 16 vCPUs (AMD EPYC).", "optB88-vdW single point on a slab in our DFT code, with a search for lower electronic states, 2 runs (96 to 99 atoms): 47 to 48 s each on 16 vCPUs (AMD EPYC).", "RPBE single point on a slab in our DFT code, with a search for lower electronic states, 2 runs (96 to 99 atoms): 35 to 37 s each on 16 vCPUs (AMD EPYC).", "rev-vdW-DF2 force constants of an adsorbate by finite differences in our DFT code (99 atoms): 197 s on 16 vCPUs (AMD EPYC)."]}